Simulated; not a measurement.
{"formula": "CaZn2P2", "space_group": "P-3m1", "property": "surface energy and band edges", "of": {"face": "(0 0 0 1)", "termination": "Zn, with P at 0.70 Å beneath it as cut"}, "method": {"name": "r²SCAN on a slab, with HSE06 for the band edges that are marked so", "program": "dft", "known_error": "In our tests on ten faces, ionisation energies were on average 0.4 eV off in HSE06 and 0.8 in r²SCAN, and up to 1.1 and 1.7 too low (MgO), and seven faces' affinities 0.3 and 0.4 eV off on average, and up to 0.9 and 1.2; the surface energy is untested."}, "notes": ["The cut breaks 14.3 Zn–P (2.52 Å) bonds per nm², besides 21.5 Zn–Zn (2.94 Å) contacts, for the two new faces together.", "The slab is bare and stoichiometric. A learned potential (PET-OMat) chose its cut and starting positions, from which r²SCAN relaxed it, with its middle held. A reconstruction may have been missed.", "The remaining notes are on the crystal's structure and ground state.", "The gap in r²SCAN is typically 20 to 30% too narrow, by our tests."], "values": {"surface_energy_J_per_m2": 0.57, "ionisation_energy_eV": 4.56, "electron_affinity_eV": 3.44, "ionisation_energy_hse06_eV": 4.68, "electron_affinity_hse06_eV": 3.16, "gap_at_face_eV": 1.12, "tensile_surface_stress_averaged_over_directions_N_per_m": 0.7, "outer_atoms_move_out_from_slab_middle_A": {"Zn": -0.24}}, "measured": ["Measured on Ca(ZnP)2 (P-3m1): ionisation energy 5 eV (powder, photoelectron yield spectroscopy)."], "structure": {"cell": {"a": 4.013, "c": 6.812}, "sites": [["Ca", "1a", 0, 0, 0], ["Zn", "2d", "1/3", "2/3", 0.3668], ["P", "2d", "1/3", "2/3", 0.7367]], "relaxed_in": "r²SCAN", "starting_structure": "a measured one from the Crystallography Open Database", "slab": {"atoms": 15, "thickness_A": 20.4, "surface_cell": {"a": 4.01, "b": 4.01, "gamma": 120.0}}}, "ground_state": {"method": "r²SCAN", "program": "dft", "energy_above_hull_meV_per_atom": 0, "magnetic_order": "none"}, "run_times": {"this_property": ["The learned potential PET-OMat, first guess at the structure, which DFT may not use (5 atoms): 9 s on 4 vCPUs (AMD EPYC).", "The learned potential PET-OMat, screening and relaxations of candidate slabs, 3 runs (at most 128 atoms): from 32 s (1 face) to 2.7 min (12 faces) on 16 vCPUs, summing to 3.9 min.", "r²SCAN relaxation in a fixed cell, 3 runs (16 k-points, cell with vacuum): from 6 s (15 atoms, 2 steps) to 43 s (25 atoms, 5 steps) on 4 vCPUs, summing to 56 s.", "r²SCAN relaxation in a fixed cell, 5 runs (cell with vacuum): from 13 s (35 atoms, 16 k-points, 3 steps) to 75 s (90 atoms, 4 k-points, 5 steps) on 16 vCPUs (AMD EPYC), summing to 2.7 min.", "r²SCAN single point, 10 runs: from 3 s (10 atoms, 25 k-points, cell with vacuum) to 26 s (30 atoms, 6 k-points, cell with vacuum) on 4 vCPUs, summing to 1.8 min.", "r²SCAN single point, 6 runs (cell with vacuum): from 11 s (30 atoms, 15 k-points) to 53 s (90 atoms, 9 k-points) on 16 vCPUs (AMD EPYC), summing to 2.4 min.", "r²SCAN single point with band energies, 3 runs: from 5 s (5 atoms, 196 k-points, bands at 1 k-point) to 11 s (15 atoms, 25 k-points, bands at 16 k-points, cell with vacuum) on 4 vCPUs (AMD EPYC), summing to 22 s.", "r²SCAN single point with band energies, 3 runs (cell with vacuum): from 38 s (35 atoms, 15 k-points, bands at 32 k-points) to 1.9 min (90 atoms, 9 k-points, bands at 17 k-points) on 16 vCPUs (AMD EPYC), summing to 3.4 min.", "HSE06 single point with band energies (5 atoms, 196 k-points, bands at 2 k-points): 14 s on 16 vCPUs (AMD EPYC).", "HSE06 single point, 3 runs (cell with vacuum): from 16 s (10 atoms, 9 k-points) to 4.5 min (25 atoms, 9 k-points) on 16 vCPUs (AMD EPYC), summing to 8.7 min.", "HSE06 single point (60 atoms, 4 k-points, cell with vacuum): 27 min on 32 vCPUs (AMD EPYC).", "Together these used 20 vCPU-hours.", "These runs were for 4 cuts of its faces together."]}}